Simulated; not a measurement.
{"formula": "La2NiPt", "space_group": "Amm2", "property": "optical response and colour of a metal", "method": {"name": "r²SCAN", "program": "dft", "known_error": "In our tests on 21 metals, its reflectance near 633 nm missed the measured one by 4 percentage points in the median, but by 19 to 28 in copper, TiN and AuAl₂, and in an earlier test by 38 in VN."}, "notes": ["The spectrum is that of independent particles, without local fields or spin–orbit coupling. The free electrons' damping isn't calculated, but taken as 0.1 eV. The transitions between bands are smeared by 0.1 eV, and their lifetimes, which would smooth peaks and dips, are left out.", "A reflectance is a flat surface's at normal incidence, and the colour is that of its mirror reflection in daylight. They and ε are means over polarisations. The film is free-standing and has that mean ε, and the sunlight is AM1.5G. The sphere is far smaller than the wavelength, and a value for a range is a mean over photon energy.", "r²SCAN misplaces the f levels of La, so the transitions from or to them are unreliable.", "The lowest plasmon is taken as the first energy at which ε₁ rises through zero with an ε₂ under 2, or under 5 if that zero is sharp. The strongest peak of energy loss can lie far higher. Over 8 eV ε₁ often grazes zero, so the plasmon can be many eV wide, and another zero could have counted. Its energy hasn't been tested against measurement."], "structure": {"cell": {"a": 4.456, "b": 3.962, "c": 10.948}, "sites": [["La", "2a", 0, 0, 0], ["La", "2b", 0.5, 0, 0.2716], ["Ni", "2a", 0, 0, 0.7201], ["Pt", "2b", 0.5, 0, 0.5555]], "relaxed_in": "r²SCAN", "starting_structure": "a calculated one from the Materials Project"}, "values": {"unscreened_plasma_energy_of_free_electrons_eV": 4.97, "least_unscreened_plasma_energy_over_polarisations_eV": 4.14, "polarisation_of_plasmon_and_onset": "along a", "lowest_plasmon_eV": 11.57, "interband_onset_eV": null, "reflectance_percent": {"450 nm": 47, "550 nm": 52, "633 nm": 56, "650 nm": 56}, "permittivity_at_633_nm": {"ε1": -2.7, "ε2": 19}, "interband_ε2": {"0.5 eV": 38, "0.75 eV": 22, "1 eV": 14, "1.25 eV": 16, "1.5 eV": 22, "2 eV": 18, "3 eV": 11, "5 eV": 7.9}, "plasmonic_quality_−ε1/ε2_at_633_nm": 0.14, "colour_CIELAB": {"L*": 78, "a*": -1, "b*": 5, "C*": 5}, "sunlight_absorbed_by_an_opaque_piece_percent": 43, "daylight_through_a_10_nm_film_percent": 26, "width_of_hyperbolic_range_eV": 0.0, "absorption_of_a_small_sphere_in_water_um2_per_um3": {"400 to 700 nm": 18, "700 to 1350 nm": 6.5}, "mean_interband_ε2_from_800_to_2500_nm": 20}, "ground_state": {"method": "r²SCAN", "program": "dft", "energy_above_hull_meV_per_atom": 8, "magnetic_order": "none"}, "notes_on_the_results": {"notes": ["The free electrons' plasma energy is 4.97 eV (5.6 along a, 5.0 along b and 4.1 along c). The plasmon is given for light polarised along a, where the crystal conducts best. With the transitions between bands, the lowest plasmon lies at 11.57 eV, where that polarisation's ε₁ rises through zero and ε₂, with the free electrons' part, is 0.92.", "Up to 8 eV, the mean ε₂ of the transitions between bands has a local peak of 23 at 1.6 eV. For light polarised along a, the ε₂ of the transitions between bands is already over 1 at 0.3 eV, the lowest energy that is looked at, so no onset is given. A clear window, in which it stays under 1 just above the plasmon, is looked for only where the plasmon lies under 5 eV.", "At 633 nm, depending on the polarisation, it reflects 54% along a, 58% along b and 56% along c, a contrast of 3 points by the unrounded values.", "The absorption of a small sphere of it in water has no strong, clear peak between 0.5 and 5 eV, but rises to 68 μm² per μm³ by 5 eV. The sphere's plasmon needs ε₁ near −3.5 and a small ε₂.", "From 2.79 eV to 3.54 eV, ε₁ is negative for one polarisation and positive for another, and that is the widest of several such stretches. But to count as hyperbolic it has to be larger in size than ε₂ in both, and no such range is 0.05 eV wide. Within that stretch it comes nearest at 3.08 eV, where ε is −2.2 + 9.7i along a, 2.5 + 11i along b and −0.07 + 12i along c."]}, "run_times": {"this_property": ["r²SCAN single point with independent-particle optics (4 atoms, 648 k-points, 324-point k-mesh for the optics, 93 bands, k·p interpolation between the k-points): 83 s on 4 vCPUs (AMD EPYC)."]}}